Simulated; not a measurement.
{"series": "Loss of Et from HfEtₙCp₄₋ₙ as a radical, in the gas", "what_changes": "the number of Et ligands, n", "about": "These values are gathered from the members' own records, and the series may have further members that aren't given here. A pair of members is compared in the methods that have both. The methods disagree on it if two put it in opposite orders, each by more than any stated margin, and it's otherwise too close to tell if one is within that margin. Signs are counted likewise. A percentage is null where the mean size is within the margin. Agreement between methods doesn't show that they're right.", "quantities": [{"quantity": "the reaction's enthalpy at 298 K, in kJ/mol", "methods_and_checks": ["Single points, in Gaussian bases, on PBE0-D3(BJ) structures, with shared vibrational and spin–orbit terms. CCSD(T) is in a triple-zeta basis, with MP2's correction to quadruple zeta. A member may never have been made. The check that follows covers only the members that are marked as within it. On 30 measured transition metals' bond enthalpies (nearly all to F, Cl or methyl, and none of them to Zr or Hf), ωB97M-V is off by a mean of 18 kJ/mol (4.8%), and passes the marks that were set beforehand."], "members": [{"member": "HfCpEt3", "ωB97M-V": 310.9, "PBE0-D3(BJ)": 293.3, "r²SCAN-D4": 279.3, "ωB97M(2)": 309.5, "CCSD(T)": 306.8}, {"member": "HfEt4", "ωB97M-V": 320.5, "PBE0-D3(BJ)": 302.3, "r²SCAN-D4": 289.6, "ωB97M(2)": 319.5, "CCSD(T)": 317.7}], "agreement": {"margin": 4.0, "all methods": {"on_each_member's_sign": {"agree": 2, "disagree": 0}, "on_each_pair's_order": {"agree": 1, "disagree": 0}}, "PBE0-D3(BJ) against ωB97M-V": {"on_each_member's_sign": {"agree": 2, "disagree": 0}, "on_each_pair's_order": {"agree": 1, "disagree": 0}, "mean_difference": -17.9, "mean_absolute_difference_as_percent_of_the_mean_size": 5.7, "mean_absolute_difference_in_changes_between_members_as_percent_of_their_mean_size": 6.3}, "r²SCAN-D4 against ωB97M-V": {"on_each_member's_sign": {"agree": 2, "disagree": 0}, "on_each_pair's_order": {"agree": 1, "disagree": 0}, "mean_difference": -31.2, "mean_absolute_difference_as_percent_of_the_mean_size": 9.9, "mean_absolute_difference_in_changes_between_members_as_percent_of_their_mean_size": 7.3}, "ωB97M(2) against ωB97M-V": {"on_each_member's_sign": {"agree": 2, "disagree": 0}, "on_each_pair's_order": {"agree": 1, "disagree": 0}, "mean_difference": -1.2, "mean_absolute_difference_as_percent_of_the_mean_size": 0.4, "mean_absolute_difference_in_changes_between_members_as_percent_of_their_mean_size": 4.2}, "CCSD(T) against ωB97M-V": {"on_each_member's_sign": {"agree": 2, "disagree": 0}, "on_each_pair's_order": {"agree": 1, "disagree": 0}, "mean_difference": -3.45, "mean_absolute_difference_as_percent_of_the_mean_size": 1.1, "mean_absolute_difference_in_changes_between_members_as_percent_of_their_mean_size": 13.5}}}, {"quantity": "the length of the bond that breaks, in Å", "methods_and_checks": ["Relaxed in PBE0-D3(BJ), in the DFT code. On 33 measured gas-phase bond lengths, PBE0-D3(BJ) is off by a mean of 0.009 Å (0.5%), and passes the marks that were set beforehand."], "members": [{"member": "HfCpEt3", "PBE0-D3(BJ)": 2.221}, {"member": "HfEt4", "PBE0-D3(BJ)": 2.208}]}]}